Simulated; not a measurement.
{"formula": "CuPN2", "space_group": "I-42d", "property": "point defect", "of": {"defect": "interstitial N"}, "method": {"name": "HSE06 supercell at one k-point, with the atoms held where r²SCAN left them after a search in PBEsol, and corrected for its size", "program": "VASP 6.6.1, with our DFT code for the band gap and the permittivities, and pydefect 0.10.1 for the correction", "known_error": "This sort of defect wasn't checked systematically, but donors' levels deeper than 0.1 eV were 0.3 eV from measured ones on average, and anion vacancies' 0.5 eV."}, "notes": ["Charges from +3 to −3 were calculated, in a supercell of 96 atoms whose images lie 9.9 Å apart. There, at one mean-value k-point, away from Γ, VASP relaxed 25 defect structures with PBEsol, and then, with r²SCAN, the best at each charge that the defect held. A relaxation stops, often at its first step in the second functional, once it is predicted to gain under 4 meV more in the first or 8 meV in the second, and that gain is counted. One that runs out of steps may have up to 50 meV left. The size correction (after Kumagai and Oba) uses a static permittivity of 10.3 to 10.4 by axis.", "VASP then ran HSE06 on six of the defect's structures and on the perfect cell, with the atoms held. Those are the states that were stable in r²SCAN or might become so, and the hybrid hasn't tested any other charge. The valence-band top is the perfect cell's highest level, moved by r²SCAN's step from its k-point to the true top, and the gap of 3.3 eV is HSE06's by our DFT code.", "Each charge's spin was chosen in PBEsol, at a k-point that splits degenerate levels, so a higher one may be the true one. Only its likeliest places were calculated, so a lower one may have been missed. Only the nearest neighbours are listed, so longer bonds may be left out.", "The remaining notes are on the crystal's structure and ground state.", "The gap in r²SCAN is typically 20 to 30% too narrow, by our tests."], "caution": "Some of these results are doubtful; see the notes after them.", "structure": {"cell": {"a": 4.461, "c": 7.692}, "sites": [["Cu", "4a", 0, 0, 0], ["P", "4b", 0, 0, 0.5], ["N", "8d", 0.3341, 0.25, 0.125]], "relaxed_in": "r²SCAN", "starting_structure": "a calculated one from the Materials Project"}, "values": {"host_band_gap_eV": 3.29, "stable_charges": [1, -1, -2, -3], "transition_levels": [{"charges": "+1/-1", "above_valence_band_eV": 1.44, "below_conduction_band_eV": 1.85}, {"charges": "-1/-2", "above_valence_band_eV": 1.76, "below_conduction_band_eV": 1.53}, {"charges": "-2/-3", "above_valence_band_eV": 2.84, "below_conduction_band_eV": 0.45}]}, "ground_state": {"method": "r²SCAN", "program": "our DFT code", "energy_above_hull_meV_per_atom": 16, "magnetic_order": "none"}, "notes_on_the_results": {"notes": ["As the Fermi level rises through the gap, the defect's charge goes from +1 to −1, then −2, then −3. (+1/−1) lies 1.44 eV above the valence-band top and 1.85 eV below the conduction-band bottom. It takes more than one electron at once (negative U), and there the charge 0 lies 0.53 eV higher. (−1/−2) lies 1.76 eV above the valence-band top and 1.53 eV below the conduction-band bottom. (−2/−3) lies 2.84 eV above the valence-band top and 0.45 eV below the conduction-band bottom.", "Counting from the valence-band top, the study from r²SCAN's energies, in the same gap, has (+1/−1) at 1.46 eV; (−1/−2) at 2.21 eV; (−2/−3) at 3.08 eV.", "At a charge of −3, it has 2 P at 1.71 Å and 2 Cu at 1.93 Å. At a charge of −2, with one unpaired electron and 67% of the atoms' spin on one Cu and one N, it has 2 P at 1.72 Å and 2 Cu at 1.88 Å. At a charge of −1, it has 2 P at 1.76 Å and 2 Cu at 1.85 Å. At a charge of +1, it has 1 N at 1.33 Å.", "At a charge of +1, HSE06 leaves a force of 2.3 eV/Å, net of any in the perfect cell, on an atom, so that state might gain up to some tenths of an eV by relaxing.", "HSE06 often makes so wide a gap too narrow, by a few tenths of an eV or, in the widest, by over 2 eV, so levels may lie further from one edge or both than is given, and one just inside the true gap may be missed."]}, "run_times": {"this_property": ["Our DFT code, r²SCAN single point (8 atoms, 5×5×5 k-mesh): 5 s on 4 vCPUs (AMD EPYC).", "Our DFT code, HSE06 single point with band energies (8 atoms, 5×5×5 k-mesh, bands at 2 k-points): 12 s on 16 vCPUs (AMD EPYC).", "Our DFT code, r²SCAN single point with band energies (8 atoms, 245 k-points, bands at 4 k-points): 7 s on 4 vCPUs (AMD EPYC).", "Our DFT code, r²SCAN DFPT Γ-point phonons, permittivity and Born charges with their ground state (8 atoms, 200 k-points, further k-points of its own for the field's response): 14 s on 16 vCPUs (AMD EPYC).", "pydefect, finite-size charge corrections, 42 runs: 2 to 6 s each on 4 vCPUs (AMD EPYC), summing to 2.0 min.", "Its runs, timed or not, include those on the perfect crystal, and the semilocal search for the defect's structures."]}}